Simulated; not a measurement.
{"formula": "SrCrP2O7", "space_group": "P2_1/c", "property": "magnetic ground state among collinear orders", "method": {"name": "r²SCAN+U (U = 1 eV on Cr)", "program": "dft", "known_error": "On oxides and halides with a U in our tests, it told rightly whether a magnet has a net moment or is an antiferromagnet in 158 of 184, missed measured ordered moments by 0.3 μB on average, and gave an order to 10 of 11 that really have none. Its competing phases and elements may have used one too. Put on one zero, their energies agreed within 0.13 meV per atom in nine of ten, but about one magnetic run in fifty ended in another state."}, "notes": ["The moments are spins alone, and a site's is that within a sphere whose radius is about 0.4 of its atom's shortest bond.", "In our tests on oxides, the gap in r²SCAN with a U missed measured ones by 0.5 eV on average, and was about as often too wide as too narrow."], "caution": "Some of these results are doubtful; see the notes after them.", "structure": {"cell": {"a": 5.441, "b": 8.302, "c": 13.639, "beta": 113.18}, "sites": [["Sr", "4e", 0.0081, 0.1574, 0.2215], ["Cr", "4e", 0.3206, 0.6448, 0.6108], ["P", "4e", 0.3285, 0.1973, 0.0141], ["P", "4e", 0.4072, 0.0389, 0.6612], ["O", "4e", 0.1244, 0.1815, 0.9013], ["O", "4e", 0.1842, 0.0616, 0.6995], ["O", "4e", 0.2577, 0.099, 0.0948], ["O", "4e", 0.3149, 0.1165, 0.5448], ["O", "4e", 0.3337, 0.6237, 0.7663], ["O", "4e", 0.3822, 0.6645, 0.472], ["O", "4e", 0.4748, 0.6351, 0.1498]], "relaxed_in": "r²SCAN+U (U = 1 eV on Cr)", "starting_structure": "a measured one from the Crystallography Open Database"}, "values": {"magnetic_order": "antiferromagnetic", "kind_of_order_is_decided_in_this_method": true, "net_moment_μB_per_formula_unit": 0.0, "site_moments_μB": {"Cr": [3.08, -3.08]}, "list_of_orders": [{"order": "the ground state's order (spins opposed in none of the Cr–Cr pairs at 4.33 Å, all at 4.84 Å and half at 5.44 Å)", "energy_meV_per_magnetic_atom": -3.1}, {"order": "spins opposed in all of the Cr–Cr pairs at 4.33 Å, none at 4.84 Å and half at 5.44 Å", "energy_meV_per_magnetic_atom": -3.1}, {"order": "spins opposed in none of the Cr–Cr pairs at 4.33 Å, all at 4.84 Å and 3/4 at 5.44 Å", "energy_meV_per_magnetic_atom": -2.8}, {"order": "spins opposed in all of the Cr–Cr pairs at 4.33 Å, none at 4.84 Å and 3/4 at 5.44 Å", "energy_meV_per_magnetic_atom": -2.8}, {"order": "parallel spins", "energy_meV_per_magnetic_atom": 0}]}, "ground_state": {"method": "r²SCAN+U", "program": "dft", "energy_above_hull_meV_per_atom": 0}, "notes_on_the_results": {"notes": ["By their coarse meshes of k-points, the list's energies can be several meV off.", "Spins are parallel out to 4.33 Å, and opposed in all of the Cr–Cr pairs at 4.84 Å and in half at 5.44 Å. The spins form (1 0 −2) layers 1.0 to 4.0 Å apart, two up and two down.", "This is the lowest state found from 13 collinear starts. The list's distances and energies, per Cr, are from rougher runs with fewer k-points, on the structure relaxed from parallel spins. With the full k-points, and relaxed only where that promised a gain, this state lies 3.1 meV per Cr below parallel spins. Relaxing this order promised next to no gain, so its structure is the one to which the parallel start relaxed. The list leaves out further states, from −2.6 up.", "The electrons with a U may settle in several states, and this is the lowest that a search found in this cell."]}}